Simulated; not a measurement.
{"formula": "Li2Mg2(SO4)3", "space_group": "Pbcn", "property": "point defect", "of": {"defect": "F on O's site", "site": ["O", "8d", 0.0629, 0.4535, 0.6412]}, "method": {"name": "HSE06 supercell at one k-point, with the atoms held where r²SCAN left them after a search in PBEsol, and corrected for its size", "program": "VASP 6.6.1, with our DFT code for the band gap and the permittivities, and pydefect 0.10.1 for the correction", "known_error": "Twenty donors' levels were 0.13 eV from measured ones on average, but the eight deeper than 0.1 eV were 0.3 off and the worst 1.2; it binds localised holes less deeply than our study in r²SCAN, by up to 2 eV in the widest gaps."}, "notes": ["Only the nearest neighbours are listed, so longer bonds may be left out.", "The remaining notes are on the crystal's structure and ground state.", "The gap in r²SCAN is typically 20 to 30% too narrow, by our tests."], "caution": "Some of these results are doubtful; see the notes after them.", "structure": {"cell": {"a": 12.143, "b": 8.56, "c": 8.707}, "sites": [["Li", "8d", 0.1808, 0.2146, 0.2233], ["Mg", "8d", 0.1106, 0.2542, 0.5417], ["S", "4c", 0, 0.4528, 0.25], ["S", "8d", 0.1484, 0.1049, 0.8953], ["O", "8d", 0.0353, 0.1483, 0.9305], ["O", "8d", 0.0629, 0.4535, 0.6412], ["O", "8d", 0.0786, 0.3491, 0.332], ["O", "8d", 0.16, 0.0672, 0.3925], ["O", "8d", 0.1819, 0.1671, 0.7432], ["O", "8d", 0.2226, 0.1697, 0.015]], "relaxed_in": "r²SCAN", "starting_structure": "a measured one from the Crystallography Open Database"}, "values": {"host_band_gap_eV": 7.77, "stable_charges": [1, -1], "transition_levels": [{"charges": "+1/-1", "above_valence_band_eV": 3.37, "below_conduction_band_eV": 4.4}]}, "ground_state": {"method": "r²SCAN", "program": "our DFT code", "energy_above_hull_meV_per_atom": 0, "magnetic_order": "none"}, "notes_on_the_results": {"notes": ["Charges from +1 to −1 were calculated, in a supercell of 76 atoms whose images lie 8.6 Å apart. There, at one mean-value k-point, away from Γ, VASP relaxed 13 defect structures with PBEsol, and then, with r²SCAN, the best at each charge that the defect held. A relaxation stops, often at its first step in the second functional, once it is predicted to gain under 4 meV more in the first or 8 meV in the second, and that gain is counted. One that runs out of steps may have up to 50 meV left. The size correction (after Kumagai and Oba) uses a static permittivity of 5.2 to 5.5 by axis. Of three sites it is on the one that is lowest at a charge of +1, by 0.08 and 0.35 eV in PBEsol. Its other charges were started only there, and on another site its levels may differ. Of the six sites that O has, only three were calculated.", "VASP then ran HSE06 on three of the defect's structures and on the perfect cell, with the atoms held. Those are the states that were stable in r²SCAN or might become so, and the hybrid hasn't tested any other charge. The valence-band top is the perfect cell's highest level, moved by r²SCAN's step from its k-point to the true top, and the gap of 7.8 eV is HSE06's by our DFT code.", "As the Fermi level rises through the gap, the defect's charge goes from +1 to −1. (+1/−1) lies 3.37 eV above the valence-band top and 4.40 eV below the conduction-band bottom. It takes more than one electron at once (negative U), and there the charge 0 lies 0.48 eV higher.", "Counting from the valence-band top, the study from r²SCAN's energies, in the same gap, has (+1/0) unsettled at 2.56 eV; (0/−1) at 3.88 eV. That study's energy at a charge of 0 isn't plain r²SCAN's, whose self-interaction tends to spread a carrier. The trapped hole's energy is taken from its orbital, as calculated in the same structure without that carrier.", "At a charge of +1, it has 1 S at 1.60 Å and 1 Mg at 2.26 Å, where O had 1 S at 1.46 Å and 1 Mg at 2.00 Å. At a charge of −1, it has 2 Li at 1.80 to 1.96 Å and 1 Mg at 1.91 Å, where O had 1 S at 1.46 Å and 1 Mg at 2.00 Å (of which 1 S is now 2.79 Å away), and lies 1.4 Å off the site, and one Li atom has moved 1.4 Å towards the defect's site.", "With self-interaction taken out, the study in r²SCAN traps a hole 3.88 eV from the valence-band top, at a charge of 0. Methods can differ by half an eV or more on such a carrier, even on one structure.", "HSE06 often makes so wide a gap too narrow, by a few tenths of an eV or, in the widest, by over 2 eV, so levels may lie further from one edge or both than is given, and one just inside the true gap may be missed."]}, "run_times": {"this_property": ["Our DFT code, r²SCAN single point (76 atoms, 18 k-points): 9 s on 16 vCPUs (AMD EPYC).", "Our DFT code, HSE06 single point (76 atoms, 8 k-points): 5.8 min on 32 vCPUs (Intel Xeon).", "Our DFT code, r²SCAN single point with band energies (76 atoms, 24 k-points, bands at 4 k-points): 12 s on 16 vCPUs (AMD EPYC).", "Our DFT code, r²SCAN DFPT Γ-point phonons, permittivity and Born charges with their ground state (76 atoms, 18 k-points, further k-points of its own for the field's response): 9.7 min on 16 vCPUs (Intel Xeon).", "pydefect, finite-size charge corrections, 21 runs: 2 to 9 s each on 4 vCPUs, summing to 77 s.", "Its runs, timed or not, include those on the perfect crystal, and the semilocal search for the defect's structures."]}}